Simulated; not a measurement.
{"formula": "AgCuS", "space_group": "Pnma", "property": "Bader charges", "method": {"name": "r²SCAN, with Bader's analysis of the density", "program": "our DFT code", "known_error": "In our tests on over 100 crystals, our DFT code's and VASP's mean charges of an element differed by 0.01 e in the median, and by about 0.3 e at most, in perchlorates, where our DFT code's match a calculation with all the electrons."}, "notes": ["A Bader charge is not an oxidation state: in a salt it's usually smaller, and in an alloy it also counts how the atoms share the space.", "Our own script averages the atoms' charges, and gives any maximum of the density on a bond between two like atoms of a non-metal or metalloid to those atoms.", "The remaining notes are on the crystal's structure and ground state.", "A measured crystal that otherwise matches it is reported with a distortion to a lower symmetry, which the calculated one lacks.", "r²SCAN puts Cu's and Ag's filled d levels too high, so such a compound's gap is typically 0.6 to 1.1 eV too narrow, and can close."], "values": {"mean_charges_e": {"Ag": 0.33, "Cu": 0.44, "S": -0.78}, "mean_basin_volumes_Å3": {"Ag": 19.4, "Cu": 13.4, "S": 20.6}}, "structure": {"cell": {"a": 8.156, "b": 3.98, "c": 6.577}, "sites": [["Ag", "4c", 0.0127, 0.25, 0.1787], ["Cu", "4c", 0.24, 0.25, 0.8015], ["S", "4c", 0.2268, 0.25, 0.4519]], "relaxed_in": "r²SCAN", "starting_structure": "a measured one from the Crystallography Open Database"}, "ground_state": {"method": "r²SCAN", "program": "our DFT code", "energy_above_hull_meV_per_atom": 17, "magnetic_order": "none"}, "notes_on_the_results": {"notes": ["The remaining notes are on the crystal's structure and ground state.", "The crystal's relaxation began in space group Pmc2_1 with 12 atoms in the primitive cell, and ended within 0.03 Å of the higher symmetry of space group Pnma."]}, "run_times": {"this_property": ["Our DFT code, r²SCAN single point with Bader charges (12 atoms, 200 k-points): 40 s on 4 vCPUs (AMD EPYC)."]}}